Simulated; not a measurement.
{"formula": "CaMn4S8", "space_group": "R-3m", "property": "band gap", "method": {"name": "HSE06, without phonons or spin–orbit coupling", "program": "dft", "known_error": "In our tests HSE06 left no gap in two magnets that are measured to have one of about 1 eV or more."}, "notes": ["The calculation keeps the crystal's symmetry, so it could miss a gap that needs orbitals or charges to order, or atoms to pair.", "The remaining notes are on the crystal's structure and ground state.", "Without a U, r²SCAN can turn an insulating sulfide or selenide with moments into a metal, as r²SCAN did GaV₄S₈ in our tests, though most such metals had no gap in HSE06 either.", "r²SCAN can give a metal moments that are too large, or that the real one lacks, and can choose the wrong order."], "caution": "The crystal's structure or ground state is in some doubt; see the notes after the results.", "values": {"band_gap_eV": 0.0}, "structure": {"cell": {"a": 7.157, "c": 17.964}, "sites": [["Ca", "3a", 0, 0, 0], ["Mn", "3b", 0, 0, 0.5], ["Mn", "9e", 0.5, 0, 0], ["S", "6c", 0, 0, 0.2634], ["S", "18h", 0.1495, 0.8505, 0.5912]], "relaxed_in": "r²SCAN", "starting_structure": "a calculated one from the Materials Project"}, "ground_state": {"method": "r²SCAN", "program": "dft", "energy_above_hull_meV_per_atom": 98, "band_gap_eV": 0.0, "magnetic_order": "ferrimagnetic"}, "notes_on_the_results": {"notes": ["The bands touch, cross or nearly do, so any gap is under 0.05 eV.", "The band edges aren't followed once the gap has closed, so how far the bands overlap or have crossed is unknown.", "It isn't counted as a half-metal in HSE06: the minority spin has a gap of 1.76 eV, but the Fermi level lies at or beyond its lower edge.", "The remaining notes are on the crystal's structure and ground state.", "Another structure of this formula, one from the Materials Project in space group R-3m too but with its atoms arranged differently, lies 55 meV per atom below the crystal.", "The Mn ions lie on a symmetry axis and, by a rough count from the net moment, may have their d level partly filled, and no run started from a Jahn–Teller distortion that alternates from ion to ion. So r²SCAN could have missed a gap that needs such a distortion, or an order of the orbitals or charges."]}, "run_times": {"this_property": ["HSE06 single point with band energies (13 atoms, 4×4×4 k-mesh, bands at 1 k-point, spin-polarised): 30 s on 16 vCPUs (AMD EPYC).", "HSE06 single point with band energies (13 atoms, 4×4×4 k-mesh, bands at 1 k-point, spin-polarised): 40 s on 32 vCPUs (Intel Xeon).", "PBEsol+U single point, 6 runs (13 atoms, 2×2×2 k-mesh, spin-polarised): 6 to 10 s each on 4 vCPUs (Intel Xeon), summing to 47 s.", "PBEsol+U search for the lowest filling of the orbitals (13 atoms, 2×2×2 k-mesh, spin-polarised, light settings): 11 s on 4 vCPUs (Intel Xeon).", "Together these used 33 vCPU-minutes."]}}